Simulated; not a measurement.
{"formula": "MgBeSi2As4", "space_group": "I-4", "property": "spin–orbit splittings at the band edges", "method": {"name": "r²SCAN with spin–orbit coupling", "program": "dft", "known_error": "In our tests on 11 semiconductors with no atom heavier than tellurium, r²SCAN's split-off energies were typically 5% under the measured ones (in Carrier and Wei, arXiv:cond-mat/0403409), while its gaps are usually too narrow, and its spin splittings have had only one test against measurement (Sakano et al., arXiv:1205.3005)."}, "notes": ["The bands, and so the gap, were made self-consistent with spin–orbit coupling, with no atom moved.", "The remaining notes are on the crystal's structure and ground state.", "The gap in r²SCAN is typically 20 to 30% too narrow, by our tests."], "values": {"r²SCAN_gap_without_the_coupling_eV": 1.48, "r²SCAN_gap_with_the_coupling_eV": 1.38, "valence_top_at": "Γ", "conduction_bottom_at": "Γ", "valence_split_off_energy_eV": 0.28, "valence_spin_splitting_meV": 0, "valence_spin_splitting_coefficient_α_eV_Å": "under 0.05", "conduction_spin_splitting_meV": 0, "conduction_spin_splitting_coefficient_α_eV_Å": "under 0.05"}, "structure": {"cell": {"a": 5.576, "c": 10.884}, "sites": [["Mg", "2a", 0, 0, 0], ["Be", "2c", 0, 0.5, 0.25], ["Si", "2b", 0, 0, 0.5], ["Si", "2d", 0, 0.5, 0.75], ["As", "8g", 0.2299, 0.2408, 0.3665]], "relaxed_in": "r²SCAN", "starting_structure": "a calculated one from the Open Quantum Materials Database"}, "ground_state": {"method": "r²SCAN", "program": "dft", "energy_above_hull_meV_per_atom": 47, "magnetic_order": "none"}, "notes_on_the_results": {"notes": ["Without the coupling, the valence edge at Γ has three levels within 22 meV. With it, the second pair of levels there lies 14 meV lower than the first, and the third 291 meV lower. That fits one threefold level which the crystal field has split, with a split-off energy of 283 meV, though the levels' orbitals weren't examined.", "Without the coupling, the conduction edge isn't a threefold level that lies clear of the other bands, so it gets no split-off energy.", "Spins at the valence edge: the band's two branches lie within 1 meV of each other. Near Γ they have no splitting that is linear in k, or one with a coefficient under 0.05 eV Å.", "Spins at the conduction edge: the band's two branches lie within 1 meV of each other. Near Γ they have no splitting that is linear in k, or one with a coefficient under 0.05 eV Å."]}, "run_times": {"this_property": ["r²SCAN+SOC single point with band energies (8 atoms, 4×4×4 k-mesh, with a search for the band edges over many further k-points): 16 s on 16 vCPUs (AMD EPYC)."]}}